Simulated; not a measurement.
{"formula": "Sr2LaTa3O11", "space_group": "Immm", "property": "Bader charges", "method": {"name": "r²SCAN, with Bader's analysis of the density", "program": "our DFT code", "known_error": "In our tests on over 100 crystals, our DFT code's and VASP's mean charges of an element differed by 0.01 e in the median, and by about 0.3 e at most, in perchlorates, where our DFT code's match a calculation with all the electrons."}, "notes": ["A Bader charge is not an oxidation state: in a salt it's usually smaller, and in an alloy it also counts how the atoms share the space.", "Our own script averages the atoms' charges, and gives any maximum of the density on a bond between two like atoms of a non-metal or metalloid to those atoms.", "The values leave out spin–orbit coupling.", "The remaining notes are on the crystal's structure and ground state.", "In a wide-gap oxide of Ti, V, Nb, Ta, Mo or W, the gap in r²SCAN is typically 0 to 15% below the measured edge of absorption, by our tests."], "structure": {"cell": {"a": 3.956, "b": 5.705, "c": 21.595}, "sites": [["Sr", "4i", 0, 0, 0.2962], ["La", "2b", 0, 0.5, 0.5], ["Ta", "2d", 0.5, 0, 0.5], ["Ta", "4i", 0, 0, 0.1356], ["O", "2c", 0.5, 0.5, 0], ["O", "4j", 0.5, 0, 0.1207], ["O", "8l", 0, 0.2366, 0.0596], ["O", "8l", 0, 0.2377, 0.1948]], "relaxed_in": "r²SCAN", "starting_structure": "a calculated one from the Materials Project"}, "values": {"mean_charges_e": {"Sr": 1.67, "La": 2.2, "Ta": 3.01, "O": -1.32}, "mean_basin_volumes_Å3": {"Sr": 17.8, "La": 17.5, "Ta": 9.1, "O": 14.8}}, "ground_state": {"method": "r²SCAN", "program": "our DFT code", "energy_above_hull_meV_per_atom": 23, "magnetic_order": "none"}, "run_times": {"this_property": ["Our DFT code, r²SCAN single point with Bader charges (17 atoms, 160 k-points): 28 s on 4 vCPUs (Intel Xeon)."]}}